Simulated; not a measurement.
{"property": "core-level binding energies and their shifts (XPS)", "surface": "AlN(10-10), with one OH on each top Al and one H on each top N", "species": "What this step leaves on the surface.", "step": "First ligand exchange, on AlN(10-10), with one OH on each top Al and one H on each top N: Hf(NMe₂)₄ binds at O–H and loses NMe₂ as HNMe₂", "equation": "O–H* + Hf(NMe₂)₄ → O–Hf(NMe₂)₃* + HNMe₂", "notation": "A star marks what is bound to the surface. NMe₂ is dimethylamido.", "molecules": ["Hf(NMe₂)₄, tetrakis(dimethylamido)hafnium (TDMAH)", "HNMe₂, dimethylamine"], "structure_from": "r²SCAN+rVV10 in our DFT code relaxed it, after a search with a learned potential. In that functional the step's energy is -1.82 eV, where a negative one is downhill. That doesn't show that the step occurs, and the product may have lower forms.", "series": ["Core levels after a step on several surfaces: Hf(NMe₂)₄ binds at X–H and loses NMe₂ as HNMe₂, changing the surface", "Core levels after a step on AlN(10-10), with one OH on each top Al and one H on each top N: M(NMe₂)₄ binds at O–H and loses NMe₂ as HNMe₂, changing the central atom M", "Core levels after a step on AlN(10-10), with one OH on each top Al and one H on each top N: HfL₄ binds at O–H and loses L as HL, changing the ligand L"], "slab": "The slab was cut from the bulk crystal, with 4 bilayers and the same ending on its back. That and the lowest 2 bilayers are held. The best arrangements from annealing with the learned potential PET-MAD-S were at most 0.01 eV lower in DFT. Here its cell has 48 Al, 51 N, 12 O, 41 H, Hf and 6 C in all, on 0.93 nm², which makes 1.08 of the added species per nm². The clean face is metastable, as a rearranged form of a slab of 132 atoms lies about 1.3 eV lower in r²SCAN+rVV10.", "definition": "A binding energy is the energy that takes one electron out of that atom's core shell, with the other electrons relaxed and the nuclei held, as in the main line of an X-ray photoelectron spectrum (XPS). It counts from the clean face's vacuum level, with the substrate's own lines held where they are on the clean face, as spectra are aligned in practice. A measured spectrum counts from the sample's Fermi level, and so lies several eV lower, so it's the distances between the lines here, the substrate's included, that compare with one. A shift is this line less the other, so that a positive one is a higher binding energy. Its initial-state part is the change in the depth of the shell's Kohn–Sham level without a hole, and its final-state part is the rest, which is negative where the hole is better screened. Satellites, multiplets and vibrations are left out.", "method": "Plane-wave PAW DFT in VASP 6.6.1, in r²SCAN, HSE06 and PBEsol, all on that one structure, with a cutoff of 450 eV, real-space projectors, Gaussian smearing of 0.05 eV, the Γ point, and the Coulomb kernel cut off across the vacuum. The PAW files are Al_GW, N_GW, O, H, Hf_sv_GW and C. Each energy is the difference of two self-consistent total energies, with and without the hole (ΔSCF). The hole is spherical and has no spin, and the rest of the core is frozen. The runs have no spin. The electron leaves the slab. Our own classical correction turns the thin slab, with a hole in every cell, into a thick solid with one hole. It treats the hole as a charge in a layered dielectric (after Komsa and Pasquarello, Phys. Rev. Lett. 110, 095505, 2013), whose permittivity is the slab's own answer to a field in r²SCAN. With a hole the bands' fillings are held, with few or no empty bands, so VASP's warnings of too few bands and of their order are expected. The energy is minimised until a step gains under 3 meV, or for at most 16 steps (twice, if those still gain over 30), in PBEsol from the ground state's orbitals, and then in each other functional from the last one's. That aims at the state which grows out of the ground state, though where the hole pulls an empty level down, electrons can drift into it. Charges are Bader's, from critic2, and count the hole's own. They're only a rough guide to a shift, since a hole makes its atom's basin swell, and the border between two atoms of one element moves easily. So a species' gain of Bader electrons overstates what the hole draws from the slab, most of all where its atom is bonded to the surface. A bond here is a distance within about 0.4 Å of the sum of two covalent radii.", "scale": "The calculation gives only differences, so each functional is made to match one measured line of each element, which no shift depends on: Hf 4f7/2 at 14.2 eV from the Fermi level in hafnium (as given by the X-Ray Data Booklet), with HSE06 made to match r²SCAN on HfCl4 gas instead; N 1s at 405.52 eV in NH3 gas (as given by Jana and Herbert, 2023); C 1s at 290.84 eV in CH4 gas (as given by Wang and Chong, 2025); O 1s at 539.9 eV in H2O gas (as given by Ozaki et al., 2016); Al 2p3/2 at 72.7 eV from the Fermi level in aluminium (as given by Preobrajenski et al., 2021), with HSE06 made to match r²SCAN on AlCl3 gas instead. ", "known_errors": "Our lab check was on OH, water and small molecules on oxides, half of them on TiO₂. r²SCAN missed 14 measured shifts between two lines of one element in one sample by 0.30 eV on average, or 11% of their mean size (HSE06 by 0.31 eV and PBEsol by 0.29 eV), and by 1.1 at most, and had the right sign in 14 of the 14 of 0.2 eV or more. It missed 4 distances between lines of unlike elements by 0.34 eV on average, or 0.16% (HSE06 by 0.26 eV and PBEsol by 0.53 eV), and by 0.5 at most. That met our own marks. It had no case like this one, with such a species on this sort of substrate, so these values' errors may be larger. A transition metal's own line in a compound is less sure: r²SCAN missed 6 measured shifts of Ti, Cr, Fe and Co between gases by 0.45 eV on average, or 18% (HSE06 by 0.30 eV). The scale of Hf and Al is set in a metallic crystal, and carries over to other materials less well. On such scales r²SCAN's binding energies of gases were off from measurements by -0.1 to +0.1 eV for Sn, -1.2 to -0.3 eV for Ti, -1.1 to -0.3 eV for Cr, +0.3 to +0.4 eV for Fe and +0.2 to +0.9 eV for Co (at most 0.3%), and no other element was tested. A distance between such a line and another element's has that error too, and shifts between like compounds should be surer. On the molecules by which we chose the PAW files, r²SCAN's shifts differed on average from those of all-electron PySCF, whose whole core relaxes, by 0.04 eV for Hf (2%; 3 molecules; 0.25 eV in the final-state part alone), 0.04 eV for N (1%; 8 molecules; 0.02 eV in the final-state part alone), 0.05 eV for C (1%; 10 molecules; 0.03 eV in the final-state part alone), 0.03 eV for O (2%; 8 molecules; 0.05 eV in the final-state part alone) and 0.15 eV for Al (6%; 6 molecules; 0.09 eV in the final-state part alone). In tests on a few insulators and semiconductors, a line moved by 0.03 eV on average and 0.16 at most with the holes twice as far apart, at the same coverage (21 holes, in PBEsol); by 0.03 eV on average and 0.10 at most with a thicker slab (9 holes, in PBEsol); by 0.01 eV on average and 0.08 at most with a finer k-mesh (15 holes, in PBEsol); by 0.03 eV on average and 0.13 at most with a cutoff of 600 eV and exact projectors (9 holes, in r²SCAN). Between our thin slabs of one compound, the distance of the substrate's own lines from each other varies by up to about 0.4 eV (0.7 in SrTiO₃). No shift of a surface species from a free molecule was checked against measurements, and such a one also has the error of the face's vacuum level. The lines are for this coverage, and include the field of the species in the other cells. In three PBEsol tests outside metals, a quarter of the coverage moved a line by 0.14 to 0.37 eV, or 14 to 27% of the species' change to the vacuum level. A line also depends on its structure: bonds 0.02 Å shorter moved one molecule's Hf 4f by 0.22 eV.", "substrate": {"about": "Its own lines are of a hole on one atom near the clean slab's middle, which is only 6 Å under its outermost atoms, moved by their initial-state shifts to the mean of that element's atoms there.", "binding_energy_eV": {"Al 2p3/2": {"r²SCAN": 78.35, "HSE06": 78.31, "PBEsol": 78.13}, "N 1s": {"r²SCAN": 401.78, "HSE06": 401.89, "PBEsol": 401.87}}, "electronic_permittivity_in_the_slab's_middle_in_r²SCAN": 4.1, "change_of_the_vacuum_level_from_the_clean_face's_in_r²SCAN_eV": 0.24}, "lines": [{"line": "Hf 4f7/2", "atom": "Hf1", "which_is": "Hf in C6H18HfN3, bonded to 3 N, and to 2 O of the surface", "atoms_like_it_with_itself": 1, "bond_lengths_ang": {"N": [2.05, 2.06, 2.08], "surface O": [1.98, 2.36]}, "height_over_the_clean_face's_outermost_heavy_atom_ang": 1.6, "binding_energy_eV": {"r²SCAN": 19.72, "HSE06": 19.7, "PBEsol": 19.38}, "shifts": [{"from": "free Hf(NMe2)4's Hf bonded to 4 N", "eV": {"r²SCAN": -0.48, "HSE06": -0.48, "PBEsol": -0.54}, "initial-state_part_in_r²SCAN_eV": 0.21, "final-state_part_in_r²SCAN_eV": -0.69}], "in_r²SCAN": {"bader_charge_without_and_with_the_hole_e": [2.44, 2.48], "species'_gain_of_bader_electrons_with_the_hole": 0.24, "correction_for_the_hole's_images_already_included_eV": 4.25}}, {"line": "N 1s", "atom": "N2", "which_is": "N in C6H18HfN3, bonded to 2 C and Hf", "atoms_like_it_with_itself": 3, "bond_lengths_ang": {"C": [1.45, 1.45], "Hf": [2.08]}, "height_over_the_clean_face's_outermost_heavy_atom_ang": 1.9, "binding_energy_eV": {"r²SCAN": 401.86, "HSE06": 401.91, "PBEsol": 401.98}, "shifts": [{"from": "the substrate's own line", "eV": {"r²SCAN": 0.07, "HSE06": 0.02, "PBEsol": 0.11}, "initial-state_part_in_r²SCAN_eV": -0.5, "final-state_part_in_r²SCAN_eV": 0.57}, {"from": "free Hf(NMe2)4's N bonded to 2 C and Hf", "eV": {"r²SCAN": -1.1, "HSE06": -1.09, "PBEsol": -1.15}, "initial-state_part_in_r²SCAN_eV": -0.26, "final-state_part_in_r²SCAN_eV": -0.84}], "in_r²SCAN": {"bader_charge_without_and_with_the_hole_e": [-1.31, -1.2], "species'_gain_of_bader_electrons_with_the_hole": 0.13, "range_of_the_like_atoms'_initial-state_shifts_from_this_one_eV": [-0.17, 0.05], "correction_for_the_hole's_images_already_included_eV": 4.25}}, {"line": "C 1s", "atom": "C3", "which_is": "C in C6H18HfN3, bonded to 3 H and N", "atoms_like_it_with_itself": 6, "bond_lengths_ang": {"H": [1.09, 1.1, 1.1], "N": [1.45]}, "height_over_the_clean_face's_outermost_heavy_atom_ang": 2.6, "binding_energy_eV": {"r²SCAN": 289.82, "HSE06": 289.84, "PBEsol": 289.75}, "shifts": [{"from": "free Hf(NMe2)4's C bonded to 3 H and N (the mean of 8 such atoms, at 290.92 eV in r²SCAN, which lie from 290.85 to 290.98)", "eV": {"r²SCAN": -1.1, "HSE06": -1.1, "PBEsol": -1.14}, "initial-state_part_in_r²SCAN_eV": -0.2, "final-state_part_in_r²SCAN_eV": -0.9}], "in_r²SCAN": {"bader_charge_without_and_with_the_hole_e": [0.41, -0.77], "species'_gain_of_bader_electrons_with_the_hole": 0.1, "range_of_the_like_atoms'_initial-state_shifts_from_this_one_eV": [-0.21, 0.12], "correction_for_the_hole's_images_already_included_eV": 4.31}}, {"line": "O 1s", "atom": "O4", "which_is": "surface O bonded to H and Al, and to Hf of the species", "atoms_like_it_with_itself": 1, "bond_lengths_ang": {"H": [0.97], "Al": [1.75], "species Hf": [2.36]}, "hydrogen_bonds": ["donated to O, 1.97 Å from the H"], "height_over_the_clean_face's_outermost_heavy_atom_ang": 0.0, "binding_energy_eV": {"r²SCAN": 536.64, "HSE06": 536.63, "PBEsol": 536.55}, "in_r²SCAN": {"bader_charge_without_and_with_the_hole_e": [-1.48, -0.89], "correction_for_the_hole's_images_already_included_eV": 4.03}}, {"line": "O 1s", "atom": "O5", "which_is": "surface O bonded to Al, and to Hf of the species", "atoms_like_it_with_itself": 1, "bond_lengths_ang": {"Al": [1.71], "species Hf": [1.98]}, "hydrogen_bonds": ["accepted from N, 2.22 Å from the H"], "height_over_the_clean_face's_outermost_heavy_atom_ang": 0.0, "binding_energy_eV": {"r²SCAN": 534.49, "HSE06": 534.46, "PBEsol": 534.55}, "in_r²SCAN": {"bader_charge_without_and_with_the_hole_e": [-1.47, -0.85], "correction_for_the_hole's_images_already_included_eV": 4.05}}], "agreement_of_the_functionals": {"shifts_whose_sign_they_agree_on": 3, "shifts_whose_sign_they_disagree_on": 0, "other_shifts_within_0.1_eV_of_zero_in_one_or_more": 1, "their_mean_span": "0.06 eV, or 9% of the shifts' mean size"}, "clean_face's_top_atoms'_binding_energies_in_r²SCAN_eV": ["O bonded to H and Al, 0.0 Å deep: 536.44", "N bonded to H and 3 Al, 1.7 Å deep: 402.84", "N bonded to 4 Al, 2.6 Å deep: 401.86"], "structure": {"about": "In Å, with z along the outward normal. The atoms with lines are numbered, and the rest of the species and the slab's nearest atoms follow.", "cell_ang": [[10.556, 0.0, 0.0], [-4.685, 8.773, 0.0], [0.0, 0.0, 28.0]], "atoms": ["Hf1 0.00 0.00 0.00", "N2 1.69 -1.17 0.34", "C3 -1.42 2.53 0.99", "O4 1.47 0.97 -1.57", "O5 -1.10 -0.49 -1.57", "C -2.02 -2.10 1.11", "N -1.27 -0.89 1.36", "C -1.40 -0.49 2.74", "H -1.70 -2.93 1.76", "H -3.10 -1.96 1.29", "H -1.89 -2.43 0.07", "H -2.45 -0.29 3.01", "H -0.83 0.42 2.93", "H -1.04 -1.27 3.43", "N -0.13 1.92 0.70", "C 0.94 2.87 0.86", "H -2.23 1.82 0.83", "H -1.59 3.41 0.35", "H -1.49 2.88 2.03", "H 1.92 2.40 0.72", "H 0.87 3.71 0.14", "H 0.95 3.32 1.87", "C 1.56 -2.50 0.90", "C 3.06 -0.71 0.48", "H 0.57 -2.91 0.72", "H 2.30 -3.19 0.44", "H 1.74 -2.52 1.99", "H 3.18 0.34 0.20", "H 3.41 -0.81 1.52", "H 3.76 -1.29 -0.15", "H 2.29 1.37 -1.24", "Al -1.54 -0.06 -3.17", "Al 1.16 1.41 -3.24", "H 2.27 7.06 -0.91", "H -3.21 4.13 -0.94", "H -0.29 -2.41 -2.33", "H -0.23 5.57 -1.08", "H 2.43 -1.04 -2.29", "O -0.94 5.17 -1.59", "H 0.08 3.40 -2.34", "O 4.02 2.28 -1.56", "O 1.69 6.65 -1.56", "N 0.08 0.17 -4.14", "O -3.82 3.72 -1.56", "N 2.81 1.63 -4.12", "N 0.28 3.07 -3.29", "H -2.64 1.95 -2.32", "N -0.11 -2.77 -3.28", "N -2.46 1.60 -3.27", "H 4.70 2.66 -1.01", "H 2.81 4.87 -2.33", "N -2.66 -1.28 -4.09", "N 2.62 -1.32 -3.26", "H 5.16 0.48 -2.32"]}, "run_times": ["the ground state of a slab in VASP, in PBEsol and then r²SCAN and then HSE06, with its answer to a field (159 atoms): 1,504 s on 16 vCPUs (AMD EPYC).", "a core hole of a slab in VASP, in PBEsol and then r²SCAN and then HSE06, 5 runs (159 atoms): 650 to 1,343 s each on 16 vCPUs (AMD EPYC, Intel Xeon)."]}